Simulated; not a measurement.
{"formula": "NbSi", "space_group": "P2_13", "property": "electric field gradients and quadrupole couplings", "method": {"name": "r²SCAN", "program": "dft", "known_error": "In our tests on 74 crystals, 83 quadrupole couplings of various elements lay typically 10% from the measured ones, and within 25% four times in five, though small ones can be far off."}, "notes": ["The gradients are for atoms at rest. Vzz is the tensor's principal value of largest size. A coupling is the size of eQVzz/h, for the isotope's tabulated quadrupole moment Q (Stone, IAEA, INDC(NDS)-0833, 2021)."], "caution": "Some of these results are doubtful; see the notes after them.", "values": {"sites": {"Nb": {"Vzz_1e21_V_per_m2": 0.82, "asymmetry": 0.0, "Vzz_axis": "along ⟨111⟩ (towards a neighbouring Si)", "isotope": "93Nb", "quadrupole_coupling_size_MHz": 6.31, "highest_NQR_line_MHz": 1.05}, "Si": {"Vzz_1e21_V_per_m2": -3.19, "asymmetry": 0.0}}}, "structure": {"cell": {"a": 5.044}, "sites": [["Nb", "4a", 0.1105, 0.1105, 0.1105], ["Si", "4a", 0.4031, 0.4031, 0.4031]], "relaxed_in": "r²SCAN", "starting_structure": "a guess, made by putting other elements into a known structure and scaling its cell"}, "ground_state": {"method": "r²SCAN", "program": "dft", "energy_above_hull_meV_per_atom": 177, "magnetic_order": "none"}, "notes_on_the_results": {"notes": ["Among the atoms of Nb, Vzz lies along 4 different directions.", "By Löwdin's projections, Nb's d orbitals hold 4.37 electrons, and dxy + dx²−y² − (dxz + dyz)/2 − dz² is +0.06, with z along the axis of Vzz. These counts move charge from anions to cations, so they compare only between sites with like neighbours, and to about 0.03 electron. A positive imbalance makes Vzz more positive, but uneven p orbitals, which aren't counted, often outweigh it.", "At Si, a coarser mesh of k-points may change the gradient by up to a quarter, or by 0.04 × 10²¹ V/m² where it is small.", "The remaining notes are on the crystal's structure and ground state.", "Another structure of this formula, one from Alexandria in space group Cmcm, lies 136 meV per atom below the crystal."]}, "run_times": {"this_property": ["r²SCAN single point with electric field gradients (8 atoms, 3,456 k-points): 12 s on 16 vCPUs (AMD EPYC).", "r²SCAN single point with electric field gradients (8 atoms, 1,458 k-points): 17 s on 4 vCPUs (AMD EPYC).", "r²SCAN single point (8 atoms, 686 k-points): 12 s on 4 vCPUs (AMD EPYC).", "Together these used 5.1 vCPU-minutes."]}}